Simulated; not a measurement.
{"subject": "Diffusion of Zn in place of Si, with one Si vacancy, along the (114)[1-10] symmetric tilt boundary of MoSi2 (C11b)", "series": ["Vacancies, alone or with a guest, diffusing along the (114)[1-10] symmetric tilt boundary of MoSi2 (C11b), in which the moving element changes", "Diffusion of Zn in place of Si, with one Si vacancy, along grain boundaries of MoSi2 (C11b), in which the boundary changes"], "method": "Plane-wave PAW r²SCAN, at a cutoff of 450 eV, with no spin–orbit coupling, zero-point energy, tunnelling or entropy. The periodic cell has 144 sites and one defect, 9.1 Å from its images. Its size is fixed, as are the atoms at its second boundary, 12.0 Å away. The perfect crystal's cell has 81 sites, and meshes that are about as dense. The perfect crystal's lowest form was also relaxed in r²SCAN in a cell of 432 sites. That changes its lowest energy by -0.81 eV in r²SCAN, -0.72 eV in PBEsol and -0.71 eV in RPBE, and the segregation energies count from there. The perfect crystal's barriers are still the smaller cell's. A learned potential proposed the defect's forms and the hops between them, some of several atoms at once, within about 4.5 Å of the boundary. An optimiser of ours then relaxed on r²SCAN's forces the forms that might be lowest, and the forms and saddles of the lowest routes, aiming at 0.03 eV/Å, on 4 k-points and with a Gaussian smearing of 0.25 eV. Those runs had no spin. It passed by those of the host's hops that the potential, corrected by the case's DFT results, put about 0.3 eV or more under their route's top. Hops in which atoms pass from site to site in a ring round the cell, or that take an antisite about half its width from the rest of the defect, were left out. Each relaxed hop was traced from end to end, in steps that move no atom by more than about 1 Å, so a short one may have no points but its ends and its top. No frequencies were calculated. Each energy is a single point on 29 k-points, with a search for lower electronic states, extrapolated from a smearing of 0.15 eV. There the program solves a few k-points and interpolates to the rest, and the search's trials take a coarser mesh. The other methods are such single points on r²SCAN's deciding structures, on 29 k-points, scaled to their own volume of MoSi2: PBEsol (300 eV, lengths × 0.9978) and RPBE (300 eV, lengths × 1.0101). Lengths, charges and moments are r²SCAN's. A route is a chain of hops that carries Zn on without end, at least partly along the named direction, and its migration barrier is its highest point over that defect's lowest form. A guest and its vacancy or extra atom travel together, within about half the cell's width, so routes on which they part are left out. Of the host's atoms only Si was sent from site to site, so forms and routes with antisites weren't sought, though any that turned up count. They could raise or lower the barrier. Each migration barrier counts from the lowest state in its own cell, so where the boundary binds the mover it can have a higher one than the crystal and still carry more.", "known_errors": "In random cases without a gap, a second search, twice as hard and on another potential, changed the easiest direction's value by 0.03 eV on average (2% of the mean value), and by over 0.1 eV in 4 of 32, and the other direction's by 0.02 eV on average (1% of the mean value), and by over 0.1 eV in 3 of 32. In tests, mostly of metals' grain boundaries, a new search in a cell of about twice the area changed the easiest direction's value by 0.15 eV on average (8% of the mean value), and by over 0.1 eV in 7 of 12, and the other direction's by 0.13 eV on average (6% of the mean value), and by over 0.1 eV in 3 of 11. One ordered boundary or interface at 0 K isn't a real one, which is more disordered and has many routes. In MoSi2 and WSi2 a defect's energy can converge slowly with the cell's size. So a weak binding's sign may differ at a lower coverage. ", "lab_check": "Too few measurements could be compared to pass or fail our migration barriers in conducting compounds. The mean error of r²SCAN was 1.56 eV for 3 loosely measured activation energies of guests in films of TiN (205% of their size, with all of ours too high). Such measurements disagree widely, and a film may have open gaps between its grains.", "clean_boundary": {"method": "r²SCAN", "crystal": "C11b", "disorientation_deg": 81.73, "energy_J_m2": 1.927, "excess_volume_A": 0.18, "work_of_separation_J_m2": 3.55, "roomiest_hole_radius_A": 2.0, "roomiest_hole_radius_in_the_bulk_A": 1.73, "repeat_in_coincidence_cells": 1, "found_by": "A search of 1,201 trials on interatomic potentials, ranked by the learned PET-MAD, varied the grains' slide, the boundary's number of atoms and its repeat, at the crystal's composition. r²SCAN relaxed the lowest candidates, and this is the lowest of those that ended soundly, or the simplest that ties with it."}, "in_the_perfect_crystal": [{"defect": "Zn in place of Si, with one Si vacancy", "searched": {"PET-MAD": {"starts": 42, "forms": 11, "paths": 21}, "r²SCAN": {"forms": 8, "paths": 2, "further_tops_looked_at": 1}}, "forms": [{"form": "A", "Zn": {"neighbours_A": {"Si": [2.52, 2.52, 2.62, 2.64, 3.06, 3.06, 3.24, 3.24], "Mo": [2.64, 2.66, 2.7, 2.7, 2.79]}, "next_atom_beyond_those_A": 4.07, "Voronoi_volume_A3": 15.1, "from_the_nearest_Si_site_A": 0.14, "Bader_charge_e": 0.13}, "emptiest_Si_site_before_it_was_emptied": {"neighbours_A": {"Si": [2.58, 2.63, 2.63, 2.63, 2.63, 3.2, 3.2, 3.2, 3.2], "Mo": [2.6, 2.6, 2.6, 2.6, 2.62]}, "next_atom_beyond_those_A": 4.11, "Voronoi_volume_A3": 13.4}, "nearest_atom_to_that_site_now_A": 2.48, "Zn_to_that_A": 2.49, "over_the_lowest_form_eV": {"r²SCAN": 0.0}}, {"form": "B", "Zn": {"neighbours_A": {"Si": [2.57, 2.58, 2.58, 2.59, 2.59, 3.16, 3.17, 3.17, 3.18], "Mo": [2.65, 2.68, 2.68, 2.68, 2.68]}, "next_atom_beyond_those_A": 4.12, "Voronoi_volume_A3": 13.5, "from_the_nearest_Si_site_A": 0.03, "Bader_charge_e": 0.1}, "emptiest_Si_site_before_it_was_emptied": {"neighbours_A": {"Si": [2.58, 2.63, 2.63, 2.63, 2.63, 3.2, 3.2, 3.2, 3.2], "Mo": [2.6, 2.6, 2.6, 2.6, 2.62]}, "next_atom_beyond_those_A": 4.11, "Voronoi_volume_A3": 13.4}, "nearest_atom_to_that_site_now_A": 2.46, "Zn_to_that_A": 6.42, "over_the_lowest_form_eV": {"r²SCAN": 0.05}}, {"form": "C", "Zn": {"neighbours_A": {"Si": [2.57, 2.58, 2.58, 2.59, 2.62, 3.14, 3.14, 3.19, 3.19], "Mo": [2.62, 2.66, 2.69, 2.69, 2.7]}, "next_atom_beyond_those_A": 4.12, "Voronoi_volume_A3": 13.6, "from_the_nearest_Si_site_A": 0.05, "Bader_charge_e": 0.1}, "emptiest_Si_site_before_it_was_emptied": {"neighbours_A": {"Si": [2.58, 2.63, 2.63, 2.63, 2.63, 3.2, 3.2, 3.2, 3.2], "Mo": [2.6, 2.6, 2.6, 2.6, 2.62]}, "next_atom_beyond_those_A": 4.11, "Voronoi_volume_A3": 13.4}, "nearest_atom_to_that_site_now_A": 2.47, "Zn_to_that_A": 4.47, "over_the_lowest_form_eV": {"r²SCAN": 0.11}}, {"form": "D", "Zn": {"neighbours_A": {"Si": [2.54, 2.54, 2.54, 2.61, 2.61, 3.17, 3.17, 3.29], "Mo": [2.66, 2.66, 2.67, 2.71, 2.71]}, "next_atom_beyond_those_A": 4.0, "Voronoi_volume_A3": 13.7, "from_the_nearest_Si_site_A": 0.06, "Bader_charge_e": 0.05}, "emptiest_Si_site_before_it_was_emptied": {"neighbours_A": {"Si": [2.58, 2.63, 2.63, 2.63, 2.63, 3.2, 3.2, 3.2, 3.2], "Mo": [2.6, 2.6, 2.6, 2.6, 2.62]}, "next_atom_beyond_those_A": 4.11, "Voronoi_volume_A3": 13.4}, "nearest_atom_to_that_site_now_A": 2.46, "Zn_to_that_A": 3.14, "over_the_lowest_form_eV": {"r²SCAN": 0.3}}], "main_hops": [{"hop": 1, "between_forms": ["A", "A"], "atoms_that_move_A": [["Zn", 2.36]], "Zn_at_the_top": {"neighbours_A": {"Mo": [2.45, 2.45], "Si": [2.56, 2.56, 2.56, 2.56]}, "next_atom_beyond_those_A": 3.23, "Voronoi_volume_A3": 16.6, "Bader_charge_e": 0.18}, "top_over_its_two_ends_eV": {"r²SCAN": [0.45, 0.45]}, "top_over_the_lowest_form_eV": {"r²SCAN": 0.45}}, {"hop": 2, "between_forms": ["A", "D"], "atoms_that_move_A": [["Si", 2.43]], "Si_at_the_top": {"neighbours_A": {"Mo": [2.37, 2.4], "Zn": [2.44], "Si": [2.52, 2.69, 2.76]}, "next_atom_beyond_those_A": 2.99, "Voronoi_volume_A3": 16.4, "Bader_charge_e": 0.02}, "top_over_its_two_ends_eV": {"r²SCAN": [0.64, 0.35]}, "top_over_the_lowest_form_eV": {"r²SCAN": 0.64}}], "lowest_route_in_any_direction": {"hops_in_a_repeat": 10, "repeat_A": 4.53, "highest_hop": 2}}], "at_the_boundary": [{"defect": "Zn in place of Si, with one Si vacancy", "searched": {"PET-MAD": {"starts": 292, "forms": 284, "paths": 572}, "r²SCAN": {"forms": 54, "paths": 30, "further_tops_looked_at": 22}}, "forms": [{"form": "A", "Zn": {"height_A": 0.54, "neighbours_A": {"Mo": [2.62, 2.74, 2.81, 2.94, 3.0, 3.12, 3.3], "Si": [2.86, 2.91, 2.95, 3.0, 3.17, 3.24]}, "next_atom_beyond_those_A": 3.51, "Voronoi_volume_A3": 18.0, "from_the_nearest_Si_site_A": 0.63, "Bader_charge_e": 0.15}, "emptiest_Si_site_before_it_was_emptied": {"height_A": 0.24, "neighbours_A": {"Si": [2.28, 2.34, 2.5, 2.51, 2.7], "Mo": [2.46, 2.52, 2.66]}, "next_atom_beyond_those_A": 2.99, "Voronoi_volume_A3": 13.2}, "nearest_atom_to_that_site_now_A": 1.76, "Zn_to_that_A": 1.76, "over_the_lowest_form_eV": {"r²SCAN": 0.0}}, {"form": "B", "Zn": {"height_A": 0.53, "neighbours_A": {"Mo": [2.58, 2.76, 2.77, 2.97, 3.06, 3.13, 3.28], "Si": [2.81, 2.9, 2.93, 3.0, 3.12, 3.16]}, "next_atom_beyond_those_A": 3.4, "Voronoi_volume_A3": 17.5, "from_the_nearest_Si_site_A": 0.6, "Bader_charge_e": 0.18, "moment_muB": 0.02}, "emptiest_Si_site_before_it_was_emptied": {"height_A": 0.24, "neighbours_A": {"Si": [2.28, 2.34, 2.5, 2.51, 2.7], "Mo": [2.46, 2.52, 2.66]}, "next_atom_beyond_those_A": 2.99, "Voronoi_volume_A3": 13.2}, "nearest_atom_to_that_site_now_A": 1.58, "Zn_to_that_A": 1.79, "host_atoms_well_off_their_sites": 2, "over_the_lowest_form_eV": {"r²SCAN": 0.02}}, {"form": "C", "Zn": {"height_A": 0.53, "neighbours_A": {"Mo": [2.62, 2.75, 2.78, 2.93, 2.93, 3.14, 3.31], "Si": [2.88, 2.88, 2.96, 3.01, 3.08]}, "next_atom_beyond_those_A": 3.37, "Voronoi_volume_A3": 17.7, "from_the_nearest_Si_site_A": 0.59, "Bader_charge_e": 0.15}, "emptiest_Si_site_before_it_was_emptied": {"height_A": 0.24, "neighbours_A": {"Si": [2.28, 2.34, 2.5, 2.51, 2.7], "Mo": [2.46, 2.52, 2.66]}, "next_atom_beyond_those_A": 2.99, "Voronoi_volume_A3": 13.2}, "nearest_atom_to_that_site_now_A": 1.82, "Zn_to_that_A": 1.82, "host_atoms_well_off_their_sites": 1, "over_the_lowest_form_eV": {"r²SCAN": 0.07}}, {"form": "D", "Zn": {"height_A": 2.33, "neighbours_A": {"Si": [2.48, 2.51, 2.65, 2.69, 2.91], "Mo": [2.66, 2.68, 2.71, 2.72, 2.84]}, "next_atom_beyond_those_A": 3.19, "Voronoi_volume_A3": 15.1, "from_the_nearest_Si_site_A": 0.23, "Bader_charge_e": 0.15}, "emptiest_Si_site_before_it_was_emptied": {"height_A": 0.24, "neighbours_A": {"Si": [2.28, 2.34, 2.5, 2.51, 2.7], "Mo": [2.46, 2.52, 2.66]}, "next_atom_beyond_those_A": 2.99, "Voronoi_volume_A3": 13.2}, "nearest_atom_to_that_site_now_A": 2.03, "Zn_to_that_A": 2.29, "over_the_lowest_form_eV": {"r²SCAN": 0.33}}, {"form": "E", "Zn": {"height_A": 0.26, "neighbours_A": {"Si": [2.28, 2.36, 2.37, 2.48], "Mo": [2.62, 2.64, 2.81]}, "next_atom_beyond_those_A": 3.08, "Voronoi_volume_A3": 14.2, "from_the_nearest_Si_site_A": 0.26, "Bader_charge_e": -0.13}, "emptiest_Si_site_before_it_was_emptied": {"height_A": 1.65, "neighbours_A": {"Si": [2.39, 2.54, 2.59, 2.62, 2.7, 2.82, 3.11, 3.15], "Mo": [2.54, 2.55, 2.55, 2.77]}, "next_atom_beyond_those_A": 3.59, "Voronoi_volume_A3": 13.4}, "nearest_atom_to_that_site_now_A": 1.42, "Zn_to_that_A": 2.48, "host_atoms_well_off_their_sites": 1, "over_the_lowest_form_eV": {"r²SCAN": 0.96}}, {"form": "F", "Zn": {"height_A": 2.93, "neighbours_A": {"Si": [2.59, 2.63, 2.64, 2.65, 3.02, 3.15, 3.16, 3.16], "Mo": [2.65, 2.65, 2.67, 2.69, 2.77]}, "next_atom_beyond_those_A": 3.49, "Voronoi_volume_A3": 14.8, "from_the_nearest_Si_site_A": 0.12, "Bader_charge_e": 0.01}, "emptiest_Si_site_before_it_was_emptied": {"height_A": 0.24, "neighbours_A": {"Si": [2.28, 2.34, 2.5, 2.51, 2.7], "Mo": [2.46, 2.52, 2.66]}, "next_atom_beyond_those_A": 2.99, "Voronoi_volume_A3": 13.2}, "nearest_atom_to_that_site_now_A": 1.91, "Zn_to_that_A": 4.75, "host_atoms_well_off_their_sites": 1, "over_the_lowest_form_eV": {"r²SCAN": 1.04}}, {"form": "G", "Zn": {"height_A": 1.06, "neighbours_A": {"Si": [2.38, 2.89, 2.98], "Mo": [2.53, 2.58, 2.75, 2.76, 2.84]}, "next_atom_beyond_those_A": 3.15, "Voronoi_volume_A3": 17.2, "from_the_nearest_Si_site_A": 0.09, "Bader_charge_e": -0.1}, "emptiest_Si_site_before_it_was_emptied": {"height_A": 3.01, "neighbours_A": {"Mo": [2.57, 2.6, 2.61, 2.63, 2.68], "Si": [2.57, 2.63, 2.63, 2.63, 2.64, 3.11, 3.15, 3.18, 3.2]}, "next_atom_beyond_those_A": 4.08, "Voronoi_volume_A3": 13.4}, "nearest_atom_to_that_site_now_A": 2.45, "Zn_to_that_A": 2.48, "over_the_lowest_form_eV": {"r²SCAN": 2.49}}], "main_hops": [{"hop": 1, "between_forms": ["one that isn't listed", "E"], "atoms_that_move_A": [["Si", 1.63]], "Si_at_the_top": {"height_A": 0.5, "neighbours_A": {"Si": [2.32, 2.32, 2.41], "Mo": [2.41, 2.45, 2.5]}, "next_atom_beyond_those_A": 2.8, "Voronoi_volume_A3": 13.4, "Bader_charge_e": -0.13}, "top_over_the_lowest_form_eV": {"r²SCAN": 1.59}}, {"hop": 2, "between_forms": ["one that isn't listed", "one that isn't listed"], "atoms_that_move_A": [["Zn", 2.21], ["Si", 1.23]], "Zn_at_the_top": {"height_A": 0.51, "neighbours_A": {"Si": [2.19, 2.3, 2.39, 2.43], "Mo": [2.52, 2.74, 2.76]}, "next_atom_beyond_those_A": 2.94, "Voronoi_volume_A3": 13.6, "Bader_charge_e": -0.13}, "top_over_the_lowest_form_eV": {"r²SCAN": 1.61}}, {"hop": 3, "between_forms": ["one that isn't listed", "one that isn't listed"], "atoms_that_move_A": [["Zn", 3.61]], "Zn_at_the_top": {"height_A": 1.05, "neighbours_A": {"Si": [2.19, 2.24, 2.33, 2.58], "Mo": [2.49, 2.76]}, "next_atom_beyond_those_A": 2.8, "Voronoi_volume_A3": 14.8, "Bader_charge_e": -0.14}, "top_over_the_lowest_form_eV": {"r²SCAN": 1.65}}, {"hop": 4, "between_forms": ["D", "E"], "atoms_that_move_A": [["Si", 2.49], ["Zn", 2.28], ["Si", 1.1]], "Zn_at_the_top": {"height_A": 0.37, "neighbours_A": {"Si": [2.34, 2.36, 2.42, 2.5, 2.82], "Mo": [2.57, 2.61, 2.71]}, "next_atom_beyond_those_A": 3.24, "Voronoi_volume_A3": 14.0, "Bader_charge_e": -0.08}, "top_over_its_two_ends_eV": {"r²SCAN": [1.34, 0.71]}, "top_over_the_lowest_form_eV": {"r²SCAN": 1.67}}, {"hop": 5, "between_forms": ["one that isn't listed", "one that isn't listed"], "atoms_that_move_A": [["Si", 2.47]], "Si_at_the_top": {"height_A": 3.84, "neighbours_A": {"Si": [2.37, 2.48, 2.56, 2.83], "Mo": [2.38, 2.45, 2.77]}, "next_atom_beyond_those_A": 3.16, "Voronoi_volume_A3": 15.8, "Bader_charge_e": -0.01}, "top_over_the_lowest_form_eV": {"r²SCAN": 3.0}}, {"hop": 6, "between_forms": ["F", "G"], "atoms_that_move_A": [["Zn", 2.38], ["Si", 1.85]], "Zn_at_the_top": {"height_A": 1.4, "neighbours_A": {"Si": [2.37, 2.42], "Mo": [2.46, 2.51, 2.53, 2.61]}, "next_atom_beyond_those_A": 3.12, "Voronoi_volume_A3": 16.1, "Bader_charge_e": -0.22}, "top_over_its_two_ends_eV": {"r²SCAN": [1.99, 0.54]}, "top_over_the_lowest_form_eV": {"r²SCAN": 3.03}}], "lowest_route_along_[1-10]": {"hops_in_a_repeat": 8, "repeat_A": {"[1-10]": 4.53, "[22-1]": 0.0}, "highest_hop": 4, "migration_barrier_eV": {"r²SCAN": 1.67, "PBEsol": 1.76, "RPBE": 1.77}}, "lowest_route_along_[22-1]": {"hops_in_a_repeat": 26, "repeat_A": {"[1-10]": 2.26, "[22-1]": 5.98}, "highest_hop": 6, "migration_barrier_eV": {"r²SCAN": 3.03, "PBEsol": 3.07, "RPBE": 2.95}}}], "result": {"along [1-10]": {"migration_barrier_eV": {"r²SCAN": 1.67, "PBEsol": 1.76, "RPBE": 1.77}}, "along [22-1]": {"migration_barrier_eV": {"r²SCAN": 3.03, "PBEsol": 3.07, "RPBE": 2.95}}, "segregation_energy_eV_negative_if_bound": {"r²SCAN": -2.66, "PBEsol": -2.72, "RPBE": -2.54}, "easiest_top_over_the_lowest_state_in_the_perfect_crystal_eV": {"r²SCAN": -0.99, "PBEsol": -0.97, "RPBE": -0.77}, "easiest_direction_less_the_perfect_crystal_eV": {"r²SCAN": 1.03, "PBEsol": 1.16, "RPBE": 1.19}, "with_the_segregation_energy_counted": {"about": "That difference plus the segregation energy is the change in the activation energy of the flux that this defect carries, while it's dilute and in equilibrium with the perfect crystal. A strongly bound one soon fills its sites, and then gains less. Another defect may carry more.", "easiest_direction_less_the_perfect_crystal_eV": {"r²SCAN": -1.63, "PBEsol": -1.57, "RPBE": -1.35}, "agreement": "The methods agree on the sign. In r²SCAN, PBEsol and RPBE that flux has a lower activation energy along the boundary. They span 0.28 eV, or 17% of the largest."}, "log10_rates": {"about": "The common logarithm of (kT/h) exp(−E/kT), per second, with that migration barrier as E. The prefactor is assumed, and entropies and correlation are left out, so it may be off by a few powers of ten. It's for a defect that is already there.", "at_100_C": {"easiest direction": {"r²SCAN": -9.7, "PBEsol": -10.9, "RPBE": -11.0, "spread": 1.3}}, "at_400_C": {"easiest direction": {"r²SCAN": 0.6, "PBEsol": -0.0, "RPBE": -0.1, "spread": 0.7}}}}, "structures": {"of": "Zn in place of Si, with one Si vacancy, at the boundary, relaxed in r²SCAN", "cell_A": [[6.792, -5.9819, 0.0], [6.792, 5.9819, 0.0], [0.0, 0.0, 24.0344]], "boundary_at_z_A": 12.02, "symbols": "Mo Mo Mo Mo Mo Mo Si Si Si Si Si Si Si Si Si Si Si Si Si Si Si Si Si Si Mo Mo Mo Mo Mo Mo Mo Mo Mo Mo Mo Mo Mo Mo Mo Mo Mo Mo Mo Mo Mo Mo Mo Mo Mo Mo Mo Mo Mo Mo Mo Mo Mo Mo Mo Mo Mo Mo Mo Mo Mo Mo Si Si Si Si Si Si Si Si Si Si Si Si Si Si Si Si Si Si Si Si Si Si Si Si Si Si Si Si Si Si Si Si Si Si Si Si Si Si Si Si Si Si Si Si Si Si Si Si Si Si Si Si Si Si Si Si Si Si Si Si Si Si Si Si Si Si Si Si Si Si Si Si Si Si Si Si Zn", "lowest_form_A": [[0.06, 5.03, 0.49], [-0.24, 0.86, 22.92], [4.58, 5.03, 0.49], [4.29, 0.86, 22.92], [9.11, 5.03, 0.49], [8.82, 0.86, 22.92], [0.8, 2.63, 0.24], [2.66, 1.52, 0.98], [2.45, 4.25, 1.65], [2.05, 0.12, 22.04], [-0.24, 3.44, 22.35], [2.27, 4.42, 23.31], [5.33, 2.63, 0.24], [7.18, 1.52, 0.98], [6.98, 4.25, 1.65], [6.58, 0.12, 22.04], [4.29, 3.44, 22.35], [6.79, 4.42, 23.31], [9.86, 2.63, 0.24], [11.71, 1.52, 0.98], [11.51, 4.25, 1.65], [11.11, 0.12, 22.04], [8.82, 3.44, 22.35], [11.32, 4.42, 23.31], [0.23, 0.78, 2.06], [2.45, 2.51, 3.52], [0.19, 4.21, 5.0], [-2.09, 5.93, 6.48], [2.42, 1.65, 7.99], [0.14, 3.34, 9.41], [2.39, 5.11, 10.96], [2.22, 0.86, 12.51], [2.11, 5.24, 14.1], [-0.15, 3.44, 15.54], [2.09, 1.76, 16.99], [4.35, 0.04, 18.48], [-0.19, 4.33, 19.98], [2.08, 2.63, 21.42], [4.76, 0.78, 2.06], [6.98, 2.51, 3.52], [4.71, 4.21, 5.0], [2.44, 5.93, 6.48], [6.96, 1.65, 7.97], [4.68, 3.36, 9.44], [6.99, 5.12, 10.94], [6.73, 0.98, 12.5], [6.6, 5.19, 14.06], [4.36, 3.45, 15.53], [6.61, 1.75, 17.0], [8.87, 0.05, 18.5], [4.34, 4.33, 19.98], [6.6, 2.63, 21.43], [9.29, 0.78, 2.06], [11.5, 2.51, 3.52], [9.24, 4.21, 5.0], [6.97, 5.93, 6.48], [11.48, 1.64, 7.97], [9.21, 3.34, 9.4], [11.5, 5.12, 10.9], [11.28, 0.91, 12.51], [11.14, 5.15, 14.04], [8.89, 3.46, 15.53], [11.15, 1.76, 17.01], [13.4, 0.05, 18.49], [8.87, 4.33, 19.98], [11.13, 2.63, 21.43], [0.16, 3.35, 2.56], [0.2, 5.93, 3.02], [2.45, 5.08, 4.06], [0.18, 1.65, 4.5], [2.44, 0.8, 5.53], [2.44, 3.36, 6.0], [0.17, 2.51, 7.01], [0.17, 5.08, 7.49], [2.42, 4.22, 8.53], [0.17, 0.79, 8.94], [0.15, 5.86, 10.03], [0.07, 1.62, 11.32], [2.34, 2.62, 10.55], [-0.09, 1.7, 13.64], [2.1, 2.68, 14.43], [2.12, 0.02, 15.01], [-0.16, 0.89, 16.05], [2.1, 4.32, 16.48], [-0.17, 5.18, 17.5], [-0.17, 2.62, 17.97], [2.08, 3.46, 19.0], [2.08, 0.9, 19.47], [-0.19, 1.74, 20.48], [2.06, 5.2, 20.92], [4.69, 3.35, 2.57], [4.73, 5.93, 3.02], [6.98, 5.08, 4.06], [4.71, 1.65, 4.5], [6.97, 0.79, 5.52], [6.97, 3.36, 5.99], [4.69, 2.52, 7.03], [4.69, 5.08, 7.5], [6.95, 4.23, 8.5], [4.69, 0.79, 8.93], [4.66, 5.86, 10.05], [7.0, 2.54, 10.36], [4.46, 1.57, 11.29], [5.99, 3.35, 12.31], [4.04, 4.38, 12.91], [4.37, 1.67, 13.66], [6.65, 2.6, 14.58], [6.61, -0.02, 14.96], [4.36, 0.88, 16.05], [6.62, 4.32, 16.49], [4.35, 5.19, 17.5], [4.34, 2.62, 17.97], [6.6, 3.46, 19.01], [6.6, 0.89, 19.48], [4.34, 1.74, 20.48], [6.59, 5.2, 20.92], [9.22, 3.35, 2.56], [9.26, 5.94, 3.02], [11.5, 5.08, 4.06], [9.24, 1.65, 4.5], [11.5, 0.78, 5.52], [11.5, 3.36, 5.99], [9.23, 2.51, 7.02], [9.22, 5.09, 7.49], [11.48, 4.24, 8.49], [9.22, 0.76, 8.94], [9.23, 5.88, 10.01], [11.53, 2.51, 10.35], [9.04, 1.58, 11.31], [10.63, 3.32, 12.34], [8.7, 4.45, 12.94], [8.9, 1.72, 13.68], [11.24, 2.61, 14.57], [11.14, 0.02, 15.01], [8.89, 0.88, 16.06], [11.16, 4.32, 16.48], [8.88, 5.18, 17.5], [8.88, 2.61, 17.98], [11.14, 3.46, 19.01], [11.13, 0.89, 19.48], [8.86, 1.74, 20.48], [11.12, 5.2, 20.92], [0.04, 4.34, 12.56]], "top_of_the_easiest_route_A": [[0.06, 5.03, 0.49], [-0.24, 0.86, 22.92], [4.58, 5.03, 0.49], [4.29, 0.86, 22.92], [9.11, 5.03, 0.49], [8.82, 0.86, 22.92], [0.8, 2.63, 0.24], [2.66, 1.52, 0.98], [2.45, 4.25, 1.65], [2.05, 0.12, 22.04], [-0.24, 3.44, 22.35], [2.27, 4.42, 23.31], [5.33, 2.63, 0.24], [7.18, 1.52, 0.98], [6.98, 4.25, 1.65], [6.58, 0.12, 22.04], [4.29, 3.44, 22.35], [6.79, 4.42, 23.31], [9.86, 2.63, 0.24], [11.71, 1.52, 0.98], [11.51, 4.25, 1.65], [11.11, 0.12, 22.04], [8.82, 3.44, 22.35], [11.32, 4.42, 23.31], [0.25, 0.78, 2.06], [2.48, 2.5, 3.52], [0.23, 4.2, 5.0], [-2.04, 5.91, 6.48], [2.49, 1.62, 7.97], [0.22, 3.32, 9.42], [2.51, 5.1, 10.91], [2.35, 0.76, 12.42], [2.0, 5.29, 14.08], [-0.24, 3.52, 15.56], [2.04, 1.76, 17.0], [4.32, 0.06, 18.48], [-0.21, 4.34, 19.99], [2.06, 2.64, 21.42], [4.78, 0.78, 2.06], [7.0, 2.5, 3.52], [4.75, 4.2, 5.0], [2.49, 5.91, 6.48], [7.02, 1.62, 7.97], [4.74, 3.33, 9.43], [7.07, 5.07, 10.92], [6.72, 0.98, 12.51], [6.53, 5.24, 14.02], [4.38, 3.5, 15.56], [6.58, 1.78, 17.01], [8.85, 0.06, 18.49], [4.32, 4.34, 19.99], [6.59, 2.64, 21.43], [9.31, 0.78, 2.06], [11.53, 2.5, 3.52], [9.28, 4.2, 5.0], [7.02, 5.91, 6.48], [11.55, 1.62, 7.97], [9.28, 3.32, 9.41], [11.62, 5.07, 10.94], [11.2, 0.87, 12.49], [11.08, 5.18, 14.03], [8.86, 3.48, 15.53], [11.1, 1.78, 17.02], [13.37, 0.06, 18.48], [8.85, 4.34, 19.99], [11.12, 2.64, 21.43], [0.18, 3.34, 2.56], [0.22, 5.93, 3.01], [2.48, 5.07, 4.06], [0.21, 1.64, 4.5], [2.48, 0.77, 5.52], [2.49, 3.34, 5.99], [0.23, 2.49, 7.02], [0.22, 5.05, 7.49], [2.49, 4.21, 8.49], [0.22, 0.79, 9.01], [0.24, 5.84, 10.01], [2.49, 2.49, 10.36], [-0.06, 1.45, 11.65], [-0.31, 4.53, 13.0], [0.92, 1.81, 14.25], [2.15, -0.03, 15.05], [-0.31, 0.9, 16.08], [2.07, 4.29, 16.4], [-0.19, 5.2, 17.51], [-0.21, 2.64, 17.98], [2.05, 3.48, 18.99], [2.05, 0.92, 19.45], [-0.21, 1.75, 20.48], [2.05, 5.2, 20.92], [4.71, 3.34, 2.56], [4.75, 5.93, 3.02], [7.01, 5.07, 4.06], [4.74, 1.64, 4.5], [7.01, 0.77, 5.52], [7.02, 3.34, 5.98], [4.75, 2.5, 7.02], [4.76, 5.07, 7.49], [7.02, 4.22, 8.48], [4.77, 0.76, 8.92], [4.74, 5.84, 10.04], [7.05, 2.52, 10.34], [4.54, 1.52, 11.29], [5.91, 3.37, 12.22], [4.02, 4.36, 13.08], [4.27, 1.78, 13.68], [6.61, 2.67, 14.55], [6.56, 0.07, 15.04], [4.3, 0.95, 16.04], [6.56, 4.34, 16.48], [4.3, 5.2, 17.5], [4.3, 2.63, 17.98], [6.57, 3.47, 19.01], [6.58, 0.9, 19.48], [4.32, 1.75, 20.48], [6.57, 5.2, 20.92], [9.24, 3.34, 2.56], [9.28, 5.93, 3.02], [11.54, 5.07, 4.06], [9.27, 1.64, 4.5], [11.54, 0.77, 5.52], [11.55, 3.34, 5.99], [9.29, 2.49, 7.02], [9.28, 5.06, 7.48], [11.55, 4.2, 8.5], [9.3, 0.76, 8.93], [9.3, 5.83, 10.0], [11.65, 2.46, 10.37], [9.04, 1.54, 11.3], [10.55, 3.29, 12.26], [8.66, 4.37, 13.01], [8.87, 1.72, 13.7], [11.23, 2.59, 14.54], [11.1, 0.06, 14.99], [8.85, 0.88, 16.07], [11.12, 4.33, 16.5], [8.84, 5.2, 17.52], [8.84, 2.63, 17.99], [11.11, 3.47, 19.01], [11.11, 0.9, 19.48], [8.85, 1.75, 20.48], [11.11, 5.2, 20.92], [1.53, 3.24, 12.38]]}, "run_times": ["search for forms and paths on the learned potential PET-MAD (143 atoms): 4,372 s on 16 vCPUs (AMD EPYC).", "r²SCAN relaxations of forms, paths and saddles in the DFT code, 21 runs (143 atoms): 11 to 167 s each on one H100.", "force constants on the learned potential PET-MAD, from which DFT's optimiser starts, 20 runs (143 atoms): 37 to 265 s each on 8 vCPUs (AMD EPYC, Intel Xeon).", "search for forms and paths on the learned potential PET-MAD, 17 runs (80 to 143 atoms): 3 to 783 s each on 8 vCPUs (AMD EPYC, Intel Xeon).", "r²SCAN single point, with a search for lower electronic states, in the DFT code, 15 runs (143 to 432 atoms): 27 to 69 s each on one H100.", "PBEsol stresses of the perfect crystal, for its lattice, in the DFT code (3 atoms): 20 s on 16 vCPUs (AMD EPYC).", "PBEsol single point, with a search for lower electronic states, in the DFT code, 8 runs (143 to 432 atoms): 16 to 35 s each on one H100.", "RPBE stresses of the perfect crystal, for its lattice, in the DFT code (3 atoms): 19 s on 16 vCPUs (AMD EPYC).", "RPBE single point, with a search for lower electronic states, in the DFT code, 8 runs (143 to 432 atoms): 16 to 32 s each on one H100.", "r²SCAN single point, with a search for lower electronic states, in the DFT code (144 atoms): 28 s on one H200.", "PBEsol single point, with a search for lower electronic states, in the DFT code (144 atoms): 20 s on one H200.", "RPBE single point, with a search for lower electronic states, in the DFT code (144 atoms): 15 s on one H200.", "r²SCAN relaxations of forms, paths and saddles in the DFT code, 6 runs (80 atoms): 118 to 644 s each on 8 vCPUs (AMD EPYC 9755).", "r²SCAN single point, with a search for lower electronic states, in the DFT code, 8 runs (80 to 81 atoms): 231 to 588 s each on 8 vCPUs (AMD EPYC, AMD EPYC 9755).", "PBEsol single point, with a search for lower electronic states, in the DFT code, 5 runs (80 to 81 atoms): 78 to 170 s each on 8 vCPUs (AMD EPYC, AMD EPYC 9755).", "RPBE single point, with a search for lower electronic states, in the DFT code, 5 runs (80 to 81 atoms): 99 to 161 s each on 8 vCPUs (AMD EPYC, AMD EPYC 9755).", "r²SCAN relaxation (80 atoms): 103 s on 8 vCPUs (AMD EPYC 9755).", "rev-vdW-DF2 stresses of the perfect crystal, for its lattice, in the DFT code (3 atoms): 36 s on 16 vCPUs (Intel Xeon).", "rev-vdW-DF2 single point, with a search for lower electronic states, in the DFT code, 2 runs (80 to 81 atoms): 112 to 175 s each on 8 vCPUs (AMD EPYC, AMD EPYC 9755).", "r²SCAN relaxation (431 atoms): 22 s on one H100.", "rev-vdW-DF2 single point, with a search for lower electronic states, in the DFT code, 2 runs (431 to 432 atoms): 22 to 34 s each on one H100."]}